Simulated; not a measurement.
{"title": "Selective deposition: a molecule's loss from a full layer of SiMe₂(NMe₂)₂ [bis(dimethylamino)dimethylsilane] on amorphous SiO₂ with 4.1 OH per nm², by NH₃ [ammonia]", "notation": "A star marks what is bound to the surface. Where an atom or a bond is called the face's, it may be the layer's.", "scope": "Only a few sorts of loss were searched, and “the by-product” is whatever leaves the layer. No other isomer of what leaves was searched.", "series": [{"series": "Selective deposition: a molecule's loss from a layer of SiMe₂(NMe₂)₂ [bis(dimethylamino)dimethylsilane] on each surface, by NH₃ [ammonia]", "what_changes": "the surface"}, {"series": "Selective deposition: a molecule's loss from a layer of each inhibitor on amorphous SiO₂ with 4.1 OH per nm², by NH₃ [ammonia]", "what_changes": "the inhibitor"}, {"series": "Selective deposition: a molecule's loss from a layer of SiMe₂(NMe₂)₂ [bis(dimethylamino)dimethylsilane] on amorphous SiO₂ with 4.1 OH per nm², by each co-reactant", "what_changes": "the co-reactant"}], "method": {"slab": "The slab was cut from a glass that the learned potential PET-MAD-S 1.6 quenched from the melt, and that r²SCAN+rVV10 relaxed to zero stress. Its lower part is held, and the cut bonds there are capped with H or OH. That potential chose which silanols to condense, and annealed the top, and r²SCAN+rVV10 then chose among several forms. It carries a layer of SiC₄H₁₂N from SiMe₂(NMe₂)₂, held by Si–O bonds, in place of some of the face's H (SiMe₂(NMe₂)₂ + H* → SiC₄H₁₂N* + C₂H₇N), with 3 in the cell, or 2.1 per nm². Learned potentials proposed that packing, and it's full by our own criterion. For each sort of loss up to three molecules were tried, from the half that the potential finds better held (or the nearest pairs, for a disulfide), and the easiest is given. A weaker one may go sooner, and the last ones later. For this record DFT relaxed all but the 34 held atoms of the slab's 152 (Si₃₂C₁₂H₄₅N₃O₆₀), in a periodic cell of 12.05 by 12.04 Å at 91° (1.45 nm²) that is 30 Å high.", "dft": "Plane-wave PAW DFT, with a cutoff of 540 eV (around which the plane waves fade out), the Γ point alone, Gaussian smearing of 0.01 eV and a dipole correction. Each gas is one molecule in a box, at the same cutoff. Structures were converged on r²SCAN+rVV10's own forces, to 0.03 eV/Å unless a doubt says otherwise, by our optimiser, in which a learned potential only chooses the next point. Each energy is then a single point with a search for lower electronic states, magnetic ones included. The values in HSE06-D3(BJ), optB88-vdW, rev-vdW-DF2 and ωB97M-V are such single points on r²SCAN+rVV10's structures, and not those methods' own minima or saddles.", "search_for_poses": "The bound state is the lowest unreacted one that the searches for reactions met, so only places near the reacting sites were tried.", "search_for_reactions": "The sorts of reaction were chosen by rule, from the molecule's groups and the face's sites. Each was searched with the potential PET-MAD (PET-MAD-S 1.6, learned from r²SCAN without spin), with D3(BJ) added, from many docked starts at a few sites of each kind, by climbing from half-made bonds and by driving them. DFT followed the likeliest paths of the likeliest sorts, going by their tops and by how firmly their products are held. A product is its own path's, and a lower one may lie at another site. A saddle has a negative curvature in DFT, and was followed down on both sides. No barrier was searched for between the gas, the bound state and a path's own start. A lower path, or another reaction altogether, may exist.", "warnings": "The optimiser's points go through the program's interface for dynamics, which can warn of a trajectory's energy whenever the search jumps to an unrelated structure. A real change of electronic state at a given structure shows against its single point, and is then listed as a doubt.", "states": "All of these are r²SCAN+rVV10's, unless a key names another method. An atom's number is its place in the cell, and a bonded neighbour is any atom within about 1.3 times the sum of the covalent radii, which at a saddle can be a mere contact. Energies count from the surface before the step, with any arriving gas far away. An imaginary wavenumber is from DFT's curvature along a direction that the optimiser's model gave, so its size is a lower limit. A slab's gap and edges are those of the whole thin slab at its k-points, surface states and underside included, so they aren't the material's own. Where a molecule has no bound empty level, its LUMO is a state of its box. The dipole is the whole cell's, and is positive where its positive end is on top. Lists of vibrations hold the other atoms still, and so can give a smaller imaginary one. Positions are those of the molecule and the atoms that hold it, with the vacuum along +z."}, "known_errors": ["This method's transition states missed our check against measurements: r²SCAN+rVV10 put 18 of 19, mostly of small molecules on silicon and metals, lower against the gas than experiments do, and was off by 0.38 eV on average (76% of their mean size, or 3.7 decades in a rate at 250 °C), and rev-vdW-DF2 by 0.30 eV (59%). A second check judged r²SCAN+rVV10's mean errors by pass marks that we fixed beforehand. Its measurements are mostly of small molecules, and its desorptions mostly of weakly bound ones, near 200 K. The 55 free-energy barriers to desorption from metals were 22% off, mostly too high, which passes, but is no better than guessing one value for all (rev-vdW-DF2 was 30% off, mostly too low, and misses). Without Au and Ag r²SCAN+rVV10's error is 32%, which would miss. The 31 on bare oxides and graphite were 18% off, which passes (rev-vdW-DF2 was 29% off, and misses). The 20 prefactors of desorption were 1.5 decades off, mostly too high, which only just passes, but is no better than guessing one value for all. The 16 free-energy barriers to a first reaction on metals were 26% off, mostly too low, which misses (rev-vdW-DF2 was 26% off, mostly too low, and misses). The 14 free-energy barriers to a layer's decomposition on metals were 51% off, mostly too high, which misses, and is no better than guessing one value for all (rev-vdW-DF2 was 50% off, and misses). The worst was four times too high, in a perfect layer that left its fragments no free site, and 3 more layers gave no value. The 10 chances that a precursor reacts at a collision were 4.2 decades off, too high in 8, which misses, and is no better than guessing one value for all (rev-vdW-DF2 was 4.0 decades off, too high in 8, and misses). About half of those references are our estimates from the dose that saturates a face, whereas the calculation is for its best site. The 12 chances that H₂ or CH₄ reacts at a collision with a metal were 1.6 decades off, too high in 12, which passes (rev-vdW-DF2 was 1.0 decades off, too high in 10, and passes). The 43 full layers' densities were 27% off, which misses. On metals the outcome was right for 42 of 43 molecules that react on heating, and 18 of 27 that leave whole, which misses. Another 5 of its slowest cases hadn't ended. No rate was checked for a precursor of Mo, Ru or Hf, on a native oxide, or for any precursor on a layer.", "Outside the rates, energies are electronic ones, extrapolated to no smearing, with no zero-point, thermal or entropy terms and no spin–orbit coupling. They hold for this slab and coverage, and the slab's size wasn't varied for this case.", "The layer is one small, perfect patch, and its neighbours' rearranging adds noise to every energy. A molecule beside a gap, a step or an earlier loss may go much sooner. One that has made further bonds to the face or to its neighbours, which this layer leaves out, may go much later.", "These are calculated steps on ideal slabs, and no forecast of whether or where a film grows, even where the methods agree. A rule that we built on such steps called 22 of 50 published cases of selective deposition rightly (44%), where always saying “no selectivity” gets 25.", "The SiO₂ slab isn't in its lowest form. The values here count from the slab as it was prepared, unless they say otherwise."], "doubts": ["This is one patch of 1.5 nm² of one glass, whose sites differ from each other and from other patches'. It has strained small rings, and hollows about 5 Å deep.", "Some of these results are doubtful; see the notes after them."], "binding": {"value": {"quantity": "adsorption energy, which is negative where it binds. With its sign turned it's the barrier to desorption, if none lies in the way of adsorption", "eV": {"r²SCAN+rVV10": -0.31, "HSE06-D3(BJ)": -0.27, "optB88-vdW": -0.34, "rev-vdW-DF2": -0.29, "ωB97M-V": -0.3}, "agreement": "The slab's 5 methods with dispersion agree on the sign, and span 0.07 eV, or 23% of r²SCAN+rVV10's value."}, "held_by": "no bond or hydrogen bond, going by distances", "shortest_distances_Å": {"its H to the face's O": 2.31}, "states": {"the surface alone": {"bonded_neighbours_Å": {"O92": "Si71 1.61, Si99 1.66", "H139": "C136 1.09"}, "bader_charges_e": {"O92": -1.68, "H139": 0.0}, "gap_eV": {"r²SCAN+rVV10": 3.87, "HSE06-D3(BJ)": 4.79}, "band_edges_from_the_vacuum_eV": {"r²SCAN+rVV10": {"highest_filled": -5.01, "lowest_empty": -1.13}, "HSE06-D3(BJ)": {"highest_filled": -5.67, "lowest_empty": -0.88}}, "dipole_e_Å": 0.12}, "the free molecule": {"bonded_neighbours_Å": {"N153": "H155 1.01, H154 1.01, H156 1.01", "H154": "N153 1.01"}, "bader_charges_e": {"N153": -1.05, "H154": 0.35}, "homo_lumo_gap_eV": {"r²SCAN+rVV10": 6.23, "HSE06-D3(BJ)": 6.76}}, "the bound molecule": {"bonded_neighbours_Å": {"O92": "Si71 1.61, Si99 1.68", "H139": "C136 1.09", "N153": "H156 1.01, H155 1.01, H154 1.02", "H154": "N153 1.02"}, "bader_charges_e": {"O92": -1.69, "H139": 0.05, "N153": -1.09, "H154": 0.38, "sum over the atoms from the gas": 0.01}, "gap_eV": {"r²SCAN+rVV10": 3.81, "HSE06-D3(BJ)": 4.75}, "dipole_e_Å": -0.01}}, "vibrations": {"method": "r²SCAN+rVV10, harmonic, with imaginary wavenumbers written as negative", "moving_atoms": "H3N", "zero_point_energy_less_the_reactants_eV": 0.06, "wavenumbers_per_cm": [3575, 3557, 3441, 1668, 1661, 1086, 315, 246, 158, 142, 111, 65]}, "positions_Å": "Si71 10.26 0.68 14.49; O92 11.10 0.76 15.86; Si99 11.08 -0.10 17.29; C136 12.58 3.55 17.89; H139 13.48 3.33 17.32; N153 14.18 1.94 15.46; H154 13.25 1.56 15.58; H155 14.10 2.65 14.74; H156 14.76 1.20 15.08"}, "reactions": [{"sort": "the group's removal with the co-reactant", "equation": "C₄H₁₂NSi* + NH₃ → C₄H₁₄N₂Si + H*", "reacting_bonds": {"where_the_path's_search_began": "with its hydrogen going to an O atom bonded to two Si, for the first molecule that was tried", "bonds_to_form": ["Si135–N153", "H154–O98"], "bonds_to_break": ["N153–H154", "Si135–O98"]}, "outcome": "One saddle was found on the path.", "values": [{"quantity": "barrier, from the bound molecule to the highest saddle", "eV": {"r²SCAN+rVV10": 1.26, "HSE06-D3(BJ)": 1.28, "optB88-vdW": 1.23, "rev-vdW-DF2": 1.19, "ωB97M-V": 1.29}, "agreement": "The slab's 5 methods with dispersion span 0.10 eV, or 8% of r²SCAN+rVV10's value."}, {"quantity": "energy of the highest saddle, from the reactants apart", "eV": {"r²SCAN+rVV10": 0.95, "HSE06-D3(BJ)": 1.01, "optB88-vdW": 0.89, "rev-vdW-DF2": 0.9, "ωB97M-V": 1.0}, "agreement": "The slab's 5 methods with dispersion agree on the sign, and span 0.12 eV, or 13% of r²SCAN+rVV10's value."}, {"quantity": "reaction energy with all the products on the surface, from the reactants apart", "eV": {"r²SCAN+rVV10": 0.29, "HSE06-D3(BJ)": 0.33, "optB88-vdW": 0.3, "rev-vdW-DF2": 0.25, "ωB97M-V": 0.4}, "agreement": "The slab's 5 methods with dispersion agree on the sign, and span 0.15 eV, or 52% of r²SCAN+rVV10's value."}, {"quantity": "reaction energy with the by-product in the gas, from the reactants apart", "eV": {"r²SCAN+rVV10": 0.9, "HSE06-D3(BJ)": 0.95, "optB88-vdW": 1.04, "rev-vdW-DF2": 0.76, "ωB97M-V": 1.03}, "agreement": "The slab's 5 methods with dispersion agree on the sign, and span 0.28 eV, or 31% of r²SCAN+rVV10's value."}, {"quantity": "desorption energy of the by-product, which includes the surface's relaxation afterwards, with no barrier searched for", "eV": {"r²SCAN+rVV10": 0.61, "HSE06-D3(BJ)": 0.63, "optB88-vdW": 0.74, "rev-vdW-DF2": 0.51, "ωB97M-V": 0.63}, "agreement": "The slab's 5 methods with dispersion agree on the sign, and span 0.23 eV, or 38% of r²SCAN+rVV10's value."}], "states": [{"state": "the path's start", "is": "a minimum", "energy_eV": -0.21, "lengths_Å": {"Si135–N153": 3.84, "H154–O98": 2.38, "N153–H154": 1.02, "Si135–O98": 1.67}}, {"state": "the saddle", "is": "a saddle", "energy_eV": 0.95, "lengths_Å": {"Si135–N153": 1.91, "H154–O98": 1.64, "N153–H154": 1.05, "Si135–O98": 2.3}, "angles_deg": {"H154–N153–Si135": 98, "O98–Si135–N153": 69, "N153–H154–O98": 124, "Si135–O98–H154": 69}, "imaginary_wavenumber_per_cm": 141, "bonded_neighbours_Å": {"O98": "Si79 1.56", "Si135": "N145 1.71, N153 1.91, C136 1.86, C140 1.90", "N153": "H156 1.02, H155 1.02, H154 1.05, Si135 1.91", "H154": "N153 1.05"}, "bader_charges_e": {"O98": -1.6, "Si135": 3.06, "N153": -1.37, "H154": 0.53}, "gap_eV": {"r²SCAN+rVV10": 4.08, "HSE06-D3(BJ)": 4.99}, "dipole_e_Å": 0.22}, {"state": "the path's end", "is": "a minimum", "energy_eV": 0.29, "lengths_Å": {"Si135–N153": 1.75, "H154–O98": 0.99, "N153–H154": 1.79, "Si135–O98": 3.62}, "bonded_neighbours_Å": {"O98": "H154 0.99, Si79 1.60", "Si135": "N145 1.72, N153 1.75, C140 1.87, C136 1.87", "N153": "H155 1.01, H156 1.02, Si135 1.75", "H154": "O98 0.99"}, "bader_charges_e": {"O98": -1.51, "Si135": 3.08, "N153": -1.53, "H154": 0.65}, "gap_eV": {"r²SCAN+rVV10": 3.96, "HSE06-D3(BJ)": 4.85}, "dipole_e_Å": 0.22}, {"state": "the surface after the step", "is": "a minimum", "lengths_Å": {"H154–O98": 0.97}, "bonded_neighbours_Å": {"O98": "H154 0.97, Si79 1.62", "H154": "O98 0.97"}, "bader_charges_e": {"O98": -1.46, "H154": 0.63}, "gap_eV": {"r²SCAN+rVV10": 3.76, "HSE06-D3(BJ)": 4.67}, "band_edges_from_the_vacuum_eV": {"r²SCAN+rVV10": {"highest_filled": -5.08, "lowest_empty": -1.31}, "HSE06-D3(BJ)": {"highest_filled": -5.75, "lowest_empty": -1.08}}, "dipole_e_Å": -0.02}, {"state": "the leaving gas", "is": "a molecule of SiC₄H₁₄N₂", "lengths_Å": {"Si135–N153": 1.72}, "bonded_neighbours_Å": {"Si135": "N153 1.72, N145 1.72, C136 1.87, C140 1.87", "N153": "H155 1.01, H156 1.01, Si135 1.72"}, "bader_charges_e": {"Si135": 3.09, "N153": -1.56}, "homo_lumo_gap_eV": {"r²SCAN+rVV10": 4.71, "HSE06-D3(BJ)": 5.08}}], "vibrations_at_its_top": {"method": "r²SCAN+rVV10, harmonic, with imaginary wavenumbers written as negative", "moving_atoms": "C4H15N2O3Si", "zero_point_energy_less_the_reactants_eV": 0.1, "wavenumbers_per_cm": [3523, 3422, 3123, 3119, 3116, 3102, 3100, 3082, 3017, 3014, 3011, 2993, 2985, 2967, 2941, 1641, 1577, 1518, 1493, 1483, 1475, 1467, 1455, 1451, 1445, 1443, 1429, 1314, 1278, 1274, 1230, 1195, 1163, 1116, 1083, 1019, 940, 915, 897, 871, 852, 838, 771, 737, 709, 700, 665, 615, 550, 516, 496, 406, 383, 349, 332, 323, 316, 308, 291, 275, 267, 241, 240, 205, 199, 183, 183, 170, 127, 114, 83, 66, 48, 41, -131]}, "positions_Å": {"the saddle": "Si79 11.27 6.52 14.90; O98 11.71 5.40 15.89; Si135 12.47 4.66 17.93; C136 13.71 6.02 17.63; H137 14.44 6.09 18.44; H138 14.23 5.88 16.69; H139 13.19 6.98 17.54; C140 13.27 3.63 19.31; H141 13.28 4.20 20.24; H142 14.31 3.41 19.05; H143 12.80 2.67 19.53; C144 10.15 4.20 19.39; N145 10.95 5.10 18.58; C146 10.19 6.26 18.16; H147 10.74 3.38 19.78; H148 9.72 4.74 20.24; H149 9.31 3.77 18.82; H150 9.38 6.00 17.46; H151 10.83 6.99 17.67; H152 9.74 6.73 19.04; N153 12.57 3.28 16.61; H154 12.26 3.85 15.79; H155 11.92 2.50 16.72; H156 13.50 2.89 16.49", "the surface after the step": "Si79 11.25 6.56 14.89; O98 11.57 5.34 15.90; H154 10.91 4.64 15.83"}}], "rates": {"about": "Rates are by transition-state theory, from each named method's energies on r²SCAN+rVV10's structures, with a value for each temperature. The spread is the range of the methods' logarithms. rev-vdW-DF2 and optB88-vdW are close kin, so their agreement shows little. Gases are ideal, with their translation, rigid rotation, symmetry number and spin. Calculated vibrations are r²SCAN+rVV10's harmonic ones, of the whole molecule and of the surface's light atoms that it engages. A small imaginary one counts as real, and any under 50 cm⁻¹ is raised to that. Every site is taken to cover 0.2 nm², to match the calculated one, to ignore its neighbours and to trap each molecule that strikes it while it's empty. Desorption follows from that by detailed balance. “At once” marks a constant over kT/h, about 10¹³ s⁻¹, where this theory fails and no spread is given. A reaction's rate is how fast an unreacted site is converted for good, if that were its only reaction. A layer's group that leaves as a molecule counts as lost only once it's in the gas. The rate includes the wait for a molecule, so it can't exceed the collisions, and methods that all reach that limit may still differ on the barrier. Tunnelling, other conformers and a weakly bound molecule's free gliding are left out, so the spread isn't the whole error. These are single steps on an ideal face, and not rates of growth.", "celsius": [150, 250, 350, 450], "gas_pressure_Pa": 10, "log10_collisions_with_a_site_per_second": [4.8, 4.7, 4.7, 4.7], "the_whole_molecule": {"vibrations": "calculated", "entropy_of_adsorption_J_per_mol_K_at_250_C_and_1_bar": -117, "desorption": {"log10_prefactor_per_second_at_250_C": 14.6, "arrhenius_activation_energy_eV_at_250_C": {"r²SCAN+rVV10": 0.2, "rev-vdW-DF2": 0.17, "optB88-vdW": 0.23, "ωB97M-V": 0.18}, "log10_rate_constant_per_second": {"r²SCAN+rVV10": [12.3, 12.8, 13.0, "at once"], "rev-vdW-DF2": [12.6, 13.0, "at once", "at once"], "optB88-vdW": [11.9, 12.5, 12.8, 13.0], "HSE06-D3(BJ)": [12.7, "at once", "at once", "at once"], "ωB97M-V": [12.5, 12.9, "at once", "at once"], "spread": [0.8, null, null, null]}}, "log10_share_of_sites_taken_if_it_did_not_react": {"r²SCAN+rVV10": [-7.5, -8.0, -8.3, -8.6], "rev-vdW-DF2": [-7.8, -8.3, -8.5, -8.7], "optB88-vdW": [-7.1, -7.7, -8.1, -8.3], "HSE06-D3(BJ)": [-7.9, -8.4, -8.6, -8.8], "ωB97M-V": [-7.7, -8.2, -8.5, -8.7], "spread": [0.8, 0.7, 0.5, 0.5]}}, "reactions": [{"equation": "C₄H₁₂NSi* + NH₃ → C₄H₁₄N₂Si + H*", "vibrations": "calculated", "over_its_transition_state_from_the_bound_molecule": {"log10_prefactor_per_second_at_250_C": 10.6, "arrhenius_activation_energy_eV_at_250_C": {"r²SCAN+rVV10": 1.25, "rev-vdW-DF2": 1.18, "optB88-vdW": 1.22, "HSE06-D3(BJ)": 1.27, "ωB97M-V": 1.28}, "log10_rate_constant_per_second": {"r²SCAN+rVV10": [-4.3, -1.4, 0.5, 1.9], "rev-vdW-DF2": [-3.4, -0.7, 1.1, 2.4], "optB88-vdW": [-3.9, -1.1, 0.8, 2.1], "HSE06-D3(BJ)": [-4.5, -1.6, 0.4, 1.8], "ωB97M-V": [-4.6, -1.7, 0.3, 1.7], "spread": [1.2, 1.0, 0.8, 0.7]}}, "log10_reverse_rate_constant_per_second": {"r²SCAN+rVV10": [3.0, 4.6, 5.7, 6.5], "rev-vdW-DF2": [3.2, 4.8, 5.8, 6.6], "optB88-vdW": [4.0, 5.4, 6.4, 7.1], "HSE06-D3(BJ)": [2.8, 4.5, 5.6, 6.4], "ωB97M-V": [3.8, 5.2, 6.2, 6.9], "spread": [1.2, 0.9, 0.8, 0.7]}, "desorption_of_its_by_product": {"log10_rate_constant_per_second": {"r²SCAN+rVV10": [11.9, "at once", "at once", "at once"], "rev-vdW-DF2": ["at once", "at once", "at once", "at once"], "optB88-vdW": [10.4, 11.8, 12.8, "at once"], "HSE06-D3(BJ)": [11.7, 12.9, "at once", "at once"], "ωB97M-V": [11.6, 12.8, "at once", "at once"]}}, "log10_chance_that_a_colliding_molecule_reacts_before_it_leaves": {"r²SCAN+rVV10": [-16.6, -14.2, -12.5, -11.3], "rev-vdW-DF2": [-16.0, -13.7, -12.1, -11.0], "optB88-vdW": [-15.8, -13.5, -12.0, -10.9], "HSE06-D3(BJ)": [-17.2, -14.7, -13.0, -11.7], "ωB97M-V": [-17.1, -14.6, -12.9, -11.6], "spread": [1.4, 1.2, 1.0, 0.8]}, "log10_rate_per_site_per_second": {"r²SCAN+rVV10": [-11.8, -9.4, -7.8, -6.6], "rev-vdW-DF2": [-11.2, -8.9, -7.4, -6.3], "optB88-vdW": [-11.0, -8.8, -7.3, -6.2], "HSE06-D3(BJ)": [-12.4, -10.0, -8.3, -7.0], "ωB97M-V": [-12.3, -9.9, -8.2, -7.0], "spread": [1.4, 1.2, 1.0, 0.8]}}]}, "notes_on_the_results": {"doubts": ["The layer is crowded, in that its weakest molecule gains 0.5 eV less than a lone one in r²SCAN+rVV10. Any one molecule's loss can relieve that, so a fast loss may only thin the layer."]}, "run_times": ["r²SCAN+rVV10 relaxation, with the learned potential PET-MAD choosing the steps, 5 runs (135 to 156 atoms): 79 to 262 s each on 16 vCPUs (AMD EPYC, Intel Xeon).", "r²SCAN+rVV10 single point, with a search for lower electronic states, 8 runs (135 to 156 atoms): 58 to 106 s each on 16 vCPUs (AMD EPYC, Intel Xeon).", "r²SCAN+rVV10 relaxation of a molecule in the DFT code, with the learned potential PET-MAD choosing the steps, 2 runs (4 to 21 atoms): 15 to 65 s each on 8 vCPUs (AMD EPYC, Intel Xeon).", "r²SCAN+rVV10 single point of a molecule in the DFT code, with a search for lower electronic states, 2 runs (4 to 21 atoms): 16 to 59 s each on 8 vCPUs (AMD EPYC, Intel Xeon).", "search for the step's paths with the learned potential PET-MAD and D3(BJ) (156 atoms): 4,579 s on 32 vCPUs (Intel Xeon).", "r²SCAN+rVV10 search for saddles and their ends in the DFT code, with the learned potential PET-MAD choosing the steps (156 atoms): 1,433 s on 16 vCPUs (AMD EPYC).", "anneals by molecular dynamics, and relaxations with a learned potential, and not DFT (135 atoms): 58 s on one shared H100.", "rev-vdW-DF2 single point of a molecule in the DFT code, with a search for lower electronic states, 2 runs (4 to 21 atoms): 9 to 29 s each on 8 vCPUs (AMD EPYC).", "optB88-vdW single point of a molecule in the DFT code, with a search for lower electronic states, 2 runs (4 to 21 atoms): 11 to 29 s each on 8 vCPUs (AMD EPYC).", "HSE06-D3(BJ) single point of a molecule in the DFT code, with a search for lower electronic states (4 atoms): 10 s on 8 vCPUs (AMD EPYC).", "ωB97M-V single point of a molecule in the DFT code, with a search for lower electronic states (4 atoms): 28 s on 8 vCPUs (AMD EPYC).", "HSE06-D3(BJ) single point of a molecule in the DFT code, with a search for lower electronic states (21 atoms): 24 s on 16 vCPUs (AMD EPYC).", "ωB97M-V single point of a molecule in the DFT code, with a search for lower electronic states (21 atoms): 51 s on 16 vCPUs (AMD EPYC).", "rev-vdW-DF2 single point, with a search for lower electronic states (152 atoms): 101 s on 16 vCPUs (Intel Xeon).", "optB88-vdW single point, with a search for lower electronic states (152 atoms): 161 s on 16 vCPUs (Intel Xeon).", "HSE06-D3(BJ) single point, with a search for lower electronic states (152 atoms): 324 s on 16 vCPUs (AMD EPYC).", "ωB97M-V single point, with a search for lower electronic states (152 atoms): 546 s on 16 vCPUs (AMD EPYC).", "rev-vdW-DF2 single points on 4 structures in the DFT code, with a search for lower electronic states (156 atoms): 218 s on 16 vCPUs (AMD EPYC).", "optB88-vdW single points on 4 structures in the DFT code, with a search for lower electronic states (156 atoms): 199 s on 16 vCPUs (AMD EPYC).", "HSE06-D3(BJ) single points on 4 structures in the DFT code, with a search for lower electronic states (156 atoms): 818 s on 16 vCPUs (AMD EPYC).", "ωB97M-V single points on 4 structures in the DFT code, with a search for lower electronic states (156 atoms): 1,904 s on 16 vCPUs (AMD EPYC).", "r²SCAN+rVV10 force constants by finite differences in the DFT code, 12 runs (135 to 156 atoms): 232 to 1,720 s each on 16 vCPUs (AMD EPYC, Intel Xeon).", "r²SCAN+rVV10 force constants by finite differences in the DFT code, 2 runs (4 to 21 atoms): 62 to 1,316 s each on 8 vCPUs (AMD EPYC, Intel Xeon)."]}